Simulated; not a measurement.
{"formula": "La2GeSi", "space_group": "C2/m", "property": "magnetic moments under pressure", "method": {"name": "r²SCAN, from cells of slightly less and more volume with the shape and atoms relaxed, at 0 K", "program": "dft", "known_error": "In our tests of r²SCAN on three strongly magnetic metals, the net moment's fall with pressure was within 12% of the measured one in two of them, but three times too small in YFe₂, and in 29 crystals whose d ln m/d ln V was 1 or more, another meta-GGA found no magnetic order in half, and typically differed by a factor of two in the rest."}, "caution": "The crystal's structure or ground state is in some doubt; see the notes after the results.", "structure": {"cell": {"a": 13.7, "b": 4.597, "c": 6.704, "beta": 90.76}, "sites": [["La", "4i", 0.0493, 0, 0.2479], ["La", "4i", 0.2255, 0, 0.743], ["Ge", "4i", 0.4, 0, 0.0639], ["Si", "4i", 0.4094, 0, 0.4429]], "relaxed_in": "r²SCAN", "starting_structure": "a calculated one from the Open Quantum Materials Database"}, "values": {"log_moment_slope_with_log_volume": 5.75, "hydrostatic_bulk_modulus_GPa": 64.3}, "ground_state": {"method": "r²SCAN", "program": "dft", "energy_above_hull_meV_per_atom": 15, "magnetic_order": "ferromagnetic", "kind_of_order_is_decided_in_this_method": false}, "notes_on_the_results": {"notes": ["With 2% less and more volume (steps of 0.02 in ln V), and the shape and atoms relaxed, in the same magnetic order, the pressure changes by +1.34 and −1.24 GPa, which is a bulk modulus of 64.3 GPa. Each 1% of volume changes a by 0.53%, b by 0.24% and c by 0.24%, and the angles too.", "The integral of the spin density's size, which is 0.09 μB per atom, changes by −12.70% when squeezed and by +10.30% when stretched, so d ln m/d ln V is 5.75. The net moment changes by −0.031 and +0.024 μB per formula unit.", "The remaining notes are on the crystal's structure and ground state.", "The magnetic order is undecided, since the lowest states are too close to rank with confidence. DFT often gives a metal weak moments that the real one lacks, so this one's may not be real."]}, "run_times": {"this_property": ["r²SCAN relaxation in a fixed cell, 9 runs (8 atoms, 432 k-points, spin-polarised): from 49 s (2 steps) to 1.9 min (5 steps) on 16 vCPUs (AMD EPYC), summing to 12 min."]}}